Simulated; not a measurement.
{"formula": "Sr2MoO4", "space_group": "Pbca", "property": "vacancy", "of": {"defect": "Mo vacancy", "charge": 0}, "method": {"name": "r²SCAN+U (U = 2.7 eV on Mo) supercell, relaxed in a fixed cell", "program": "dft", "known_error": ""}, "notes": ["Only the neutral defect was calculated, though in a crystal with a gap a charged one may cost less.", "The remaining notes are on the crystal's structure and ground state.", "The crystal's structure is within 0.1 Å of space group Cmce.", "The gap in r²SCAN+U may be too narrow, but a U on Mo or W can also open a gap in a crystal that is really a metal.", "r²SCAN+U can choose the wrong magnetic order, or give one to a crystal that really has none."], "caution": "The crystal's structure or ground state is in some doubt; see the notes after the results.", "structure": {"cell": {"a": 5.646, "b": 12.471, "c": 5.756}, "sites": [["Sr", "8c", -0.0004, 0.1442, 0.4887], ["Mo", "4a", 0, 0, 0], ["O", "8c", -0.0011, 0.6621, 0.4638], ["O", "8c", 0.2452, 0.5112, 0.7448]], "relaxed_in": "r²SCAN+U (U = 2.7 eV on Mo)", "starting_structure": "a calculated one from the Alexandria database"}, "values": {"formation_energy_with_its_atom_put_in_its_element_eV": null, "element_as": null, "change_of_net_moment_muB": null}, "ground_state": {"method": "r²SCAN+U", "program": "dft", "energy_above_hull_meV_per_atom": 0, "magnetic_order": "antiferromagnetic"}, "notes_on_the_results": {"notes": ["Its energy isn't settled. It changes how the orbitals are filled over 5.1 Å away, so the supercell has left the crystal's state. In a supercell of 112 atoms that repeats every 11.5 Å, the calculation gave 3.32 eV for the vacancy, against Mo's fitted energy. The cell's net moment changed by 2.00 μB. A lone vacancy's energy in this crystal may be very different, so nothing here counts as a value. A learned potential (PET-OMat) gave DFT its first guess. Five further starting structures for DFT had a new bond or two between the vacancy's anions, or one anion moved into the empty site. Those gave no clearly lower form.", "The remaining notes are on the crystal's structure and ground state.", "Against the structure on which the magnetic orders were first compared, the lowest one's relaxation strains the crystal by up to 1.9% and shifts atoms by up to 0.06 Å."]}, "run_times": {"this_property": ["The learned potential PET-OMat, relaxations of a supercell with a vacancy (111 atoms, 1 defect position): 2.6 min on 16 vCPUs (AMD EPYC).", "r²SCAN+U relaxation in a fixed cell, 24 runs (6 k-points, spin-polarised): from 3.0 min (111 atoms, 11 steps) to 25 min (111 atoms, 22 steps) on 16 vCPUs (AMD EPYC), summing to 5.1 h.", "r²SCAN+U single point, 4 runs (spin-polarised): from 14 s (28 atoms, 24 k-points) to 6.0 min (111 atoms, 3×3×3 k-mesh) on 16 vCPUs (AMD EPYC), summing to 9.8 min.", "Together these used 85 vCPU-hours.", "Its runs, timed or not, include those on the perfect crystal, but not any shared ones behind its element's energy."]}}